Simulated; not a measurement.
{"formula": "FeCo2Al3", "space_group": "P4/mmm", "property": "surface energy and work function", "of": {"face": "(1 0 0)", "terminations": ["FeCo2, with 3 Al at 1.40 Å beneath it as cut", "3 Al, with FeCo2 at 1.40 Å beneath it as cut"]}, "method": {"name": "r²SCAN on a slab", "program": "dft", "known_error": "In our r²SCAN tests on four faces of Fe and Ni, work functions were 0.25 to 1.0 eV too low, and Fe's mean surface energy matched measurement; other magnets' are untested."}, "notes": ["The slab was started in the crystal's magnetic order, and no other was tried at the face.", "The surface stress is rough: in our test on one face of a metal, it went from 0.8 to 1.9 N/m with the mesh and the thickness.", "The moments are sizes, for each element's outermost atoms, however deep those lie. Each is within a sphere whose radius is about 0.4 of its atom's shortest bond, so a change in that bond at the face changes the value by that alone.", "The slab's two sides differ, so its energy and stress are their means, and any pair of numbers is in the order of the terminations.", "The slab is bare and stoichiometric. A learned potential (PET-OMat) chose its cut and starting positions, from which r²SCAN relaxed it, with its middle held. A reconstruction may have been missed, and no other thickness was tried.", "The remaining notes are on the crystal's structure and ground state.", "r²SCAN puts the magnetic metals Cr, Fe and Co too low in energy beside many of their compounds, so one that has been made can seem unstable, most of all where that element is among its competing phases.", "r²SCAN can give a metal moments that are too large, or that the real one lacks, and can choose the wrong order."], "caution": "Some of these results are doubtful; see the notes after them.", "values": {"mean_surface_energy_J_per_m2": 2.74, "work_function_eV": [4.33, 3.28], "mean_tensile_surface_stress_averaged_over_directions_N_per_m": 2.1, "outer_atoms_move_out_from_slab_middle_A": [{"Fe": -0.03, "Co": 0.15}, {"Al": {"least": -0.13, "greatest": -0.02}}], "moment_within_spheres_of_topmost_atoms_μB": [{"Fe": 3.1, "Co": 1.78}, {"Fe": 1.6, "Co": 0.72}], "their_moment_within_spheres_in_the_crystal_μB": [{"Fe": 2.07, "Co": 0.65}, {"Fe": 2.07, "Co": 0.65}]}, "structure": {"cell": {"a": 2.791, "c": 9.054}, "sites": [["Fe", "1a", 0, 0, 0], ["Co", "2g", 0, 0, 0.3398], ["Al", "1d", 0.5, 0.5, 0.5], ["Al", "2h", 0.5, 0.5, 0.179]], "relaxed_in": "r²SCAN", "starting_structure": "a calculated one from the Alexandria database", "slab": {"atoms": 48, "thickness_A": 11.2, "surface_cell": {"a": 5.58, "b": 9.05, "gamma": 90.0}}}, "ground_state": {"method": "r²SCAN", "program": "dft", "energy_above_hull_meV_per_atom": 12, "magnetic_order": "antiferromagnetic"}, "notes_on_the_results": {"notes": ["Those differ slightly, which adds to the error of any difference between the runs, and can by itself fail a check.", "The cut breaks 31.7 Co–Al (2.45 Å), 15.8 Fe–Al (2.55 Å), 11.9 Al–Al (2.79 Å), 7.9 Co–Co (2.79 Å) and 4.0 Fe–Fe (2.79 Å) bonds per nm², for the two new faces together.", "Another cut of this face gives 2.88 J/m²."]}, "run_times": {"this_property": ["The learned potential PET-OMat, first guess at the structure, which DFT may not use (12 atoms): 13 s on 4 vCPUs (AMD EPYC).", "The learned potential PET-OMat, screening and relaxations of candidate slabs, 4 runs: from 37 s (at most 96 atoms, 1 face) to 1.9 min (at most 96 atoms, 11 faces) on 16 vCPUs, summing to 4.2 min.", "r²SCAN relaxation in a fixed cell, 3 runs (spin-polarised, cell with vacuum): from 1.9 min (72 atoms, 21 k-points, 5 steps) to 2.5 min (48 atoms, 28 k-points, 6 steps) on 16 vCPUs (AMD EPYC), summing to 6.9 min.", "r²SCAN single point, 6 runs (spin-polarised): from 18 s (12 atoms, 1,568 k-points) to 2.7 min (72 atoms, 50 k-points, cell with vacuum) on 16 vCPUs, summing to 9.4 min.", "r²SCAN relaxation in a fixed cell (24 atoms, 100 k-points, spin-polarised, cell with vacuum, 4 steps): 3.7 min on 16 vCPUs (AMD EPYC).", "r²SCAN single point (24 atoms, 196 k-points, spin-polarised, cell with vacuum): 2.8 min on 16 vCPUs (AMD EPYC).", "Together these used 7.3 vCPU-hours.", "These runs were for 4 cuts of its faces together."]}}